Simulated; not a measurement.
{"formula": "CaY5Al3", "space_group": "P6_3/mcm", "property": "Bader charges", "method": {"name": "r²SCAN, with Bader's analysis of the density", "program": "our DFT code", "known_error": "In our tests on over 100 crystals, our DFT code's and VASP's mean charges of an element differed by 0.01 e in the median, and by about 0.3 e at most, in perchlorates, where our DFT code's match a calculation with all the electrons."}, "notes": ["Sites are numbered by element in the order of the structure's list, and are given only where an element's atoms differ by 0.05 e or more.", "A Bader charge is not an oxidation state: in a salt it's usually smaller, and in an alloy it also counts how the atoms share the space.", "Our own script averages the atoms' charges, and gives any maximum of the density on a bond between two like atoms of a non-metal or metalloid to those atoms.", "Electrons between the atoms, as in an electride, count as an atom's unless the density has a maximum there."], "caution": "The crystal's structure or ground state is in some doubt; see the notes after the results.", "structure": {"cell": {"a": 9.134, "c": 6.696}, "sites": [["Ca", "2b", 0, 0, 0], ["Y", "4d", "1/3", "2/3", 0], ["Y", "6g", 0.328, 0, 0.25], ["Al", "6g", 0.6593, 0, 0.25]], "relaxed_in": "r²SCAN", "starting_structure": "a calculated one from the Alexandria database"}, "values": {"mean_charges_e": {"Ca": 1.15, "Y": 1.2, "Al": -2.39}, "charges_of_unlike_sites_e": {"Y1": 1.17, "Y2": 1.22}, "mean_basin_volumes_Å3": {"Ca": 16.1, "Y": 20.4, "Al": 41.3}}, "ground_state": {"method": "r²SCAN", "program": "our DFT code", "energy_above_hull_meV_per_atom": 21, "magnetic_order": "antiferromagnetic", "kind_of_order_is_decided_in_this_method": false}, "notes_on_the_results": {"notes": ["The remaining notes are on the crystal's structure and ground state.", "The magnetic order is undecided, since the lowest states are too close to rank with confidence. DFT often gives a metal weak moments that the real one lacks, so this one's may not be real.", "In its magnetic order, a distortion shifts atoms by up to 0.04 Å, which is averaged out in the structure that is given."]}, "run_times": {"this_property": ["Our DFT code, r²SCAN single point with Bader charges (36 atoms, 144 k-points, spin-polarised): 2.9 min on 16 vCPUs (AMD EPYC)."]}}